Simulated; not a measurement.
{"formula": "Li3TcO4", "space_group": "Pmmn", "property": "magnetic ground state among collinear orders", "method": {"name": "r²SCAN", "program": "dft", "known_error": "On insulators without a U in our tests, it told rightly whether a magnet has a net moment or is an antiferromagnet in 124 of 135, missed measured ordered moments by 0.4 μB on average, and gave an order to 9 of 22 that really have none. Its competing phases and elements may have used any of our builds. Put on one zero, their energies agreed within 0.13 meV per atom in nine of ten, but about one magnetic run in fifty ended in another state."}, "notes": ["The moments are spins alone, and a site's is that within a sphere whose radius is about 0.4 of its atom's shortest bond. That holds only a third to three quarters of a 4d or 5d ion's spin.", "A label such as O2 counts that element's sites, in the structure's order."], "caution": "Some of these results are doubtful; see the notes after them.", "values": {"magnetic_order": "antiferromagnetic", "kind_of_order_is_decided_in_this_method": true, "net_moment_μB_per_formula_unit": 0.0, "site_moments_μB": {"Tc": [0.89, -0.89], "O2": [0.06, -0.06], "O3": [0.06, -0.06]}, "list_of_orders": [{"order": "spins opposed in all of the Tc–Tc pairs at 4.09 Å, half at 4.42 Å, none at 5.84 Å and all at 6.83 Å", "energy_meV_per_magnetic_atom": -118}, {"order": "spins opposed in all of the Tc–Tc pairs at 4.09 Å, half at 4.42 Å, all at 5.84 Å and all at 6.83 Å", "energy_meV_per_magnetic_atom": -118}, {"order": "the ground state's order (spins opposed in all of the Tc–Tc pairs at 4.09 Å, half at 4.42 Å, none at 5.84 Å and none at 6.83 Å)", "energy_meV_per_magnetic_atom": -118}, {"order": "spins opposed in all of the Tc–Tc pairs at 4.09 Å, half at 4.42 Å, all at 5.84 Å and none at 6.83 Å", "energy_meV_per_magnetic_atom": -118}, {"order": "parallel spins", "energy_meV_per_magnetic_atom": 0}]}, "structure": {"origin_choice": 2, "cell": {"a": 4.029, "b": 6.856, "c": 5.866}, "sites": [["Li", "2a", 0.25, 0.25, 0.1784], ["Li", "4e", 0.25, 0.5078, 0.6643], ["Tc", "2b", 0.25, 0.75, 0.165], ["O", "2a", 0.25, 0.25, 0.8342], ["O", "2b", 0.25, 0.75, 0.8526], ["O", "4e", 0.25, 0.5205, 0.3232]], "relaxed_in": "r²SCAN", "starting_structure": "a calculated one from the Open Quantum Materials Database"}, "ground_state": {"method": "r²SCAN", "program": "dft", "energy_above_hull_meV_per_atom": 0}, "notes_on_the_results": {"notes": ["By their coarse meshes of k-points, the list's energies can be several meV off.", "Spins are opposed in all of the Tc–Tc pairs at 4.03 Å and in half at 4.42 Å. The spins form alternating (102) layers, 2.4 Å apart. The pairs that O bridges at over 140° are Tc–O–Tc at 4.03 Å (180°), all opposed.", "This is the lowest state found from 11 collinear starts. The list's distances and energies, per Tc, are from rougher runs with fewer k-points, on the structure relaxed from parallel spins. With the two compared states relaxed and with the full k-points, this state lies 132 meV per Tc below parallel spins. The list leaves out further states, from −15.9 up.", "Without a U, the gap in r²SCAN of a compound with moments on an open d shell can be several times too narrow."]}}